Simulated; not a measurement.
{"formula": "CaZrO3", "space_group": "Pnma", "property": "electronic permittivity and Born charges", "method": {"name": "HSE06 perturbation theory, with the ions held, on the structure from r²SCAN", "program": "dft", "known_error": "In our tests of HSE06 on 19 crystals without moments, the electronic permittivity was typically 2% from the measured one, and at worst 35% too low."}, "notes": ["The indices and the reflectance, at normal incidence, hold well below the gap and above the vibrations, and the polarisability is by Clausius and Mossotti's relation. A single permittivity is a mean over directions, and the single index and the reflectance follow from the mean electronic permittivity. The principal indices are listed lowest first, and the birefringence is their spread.", "Tensors have x along a and y in the plane of a and b, and a Born tensor is that of the atom at its site's listed position, with a row for each direction of the field. An element's sites are numbered in the structure's order.", "The structure's stability wasn't tested in HSE06.", "The remaining notes are on the crystal's structure and ground state.", "The gap in r²SCAN is typically 20 to 30% too narrow, by our tests."], "caution": "The crystal's structure or ground state is in some doubt; see the notes after the results.", "values": {"electronic_permittivity": 4.01, "refractive_index": 2.0, "principal_refractive_indices": [1.993, 2.004, 2.01], "birefringence": 0.017, "reflectance_below_the_gap": 0.111, "electronic_polarisability_Å3_per_formula_unit": 7.71, "electronic_permittivity_tensor": [[4.04, 0, 0], [0, 3.97, 0], [0, 0, 4.02]], "born_charges_e": [{"site": "Ca", "mean": 2.39, "tensor": [[2.39, 0, 0.17], [0, 2.33, 0], [0.11, 0, 2.43]]}, {"site": "Zr", "mean": 5.64, "tensor": [[5.72, -0.1, -0.27], [-0.27, 5.58, -0.4], [0.4, 0.6, 5.62]]}, {"site": "O1", "mean": -2.67, "tensor": [[-1.76, 0, -0.14], [0, -4.21, 0], [-0.02, 0, -2.03]]}, {"site": "O2", "mean": -2.68, "tensor": [[-3.18, 0.12, 1.23], [0.12, -1.85, 0.03], [1.19, 0.03, -3.01]]}]}, "measured": ["Measured: refractive index 2.06 (orthorhombic perovskite, at 589 nm, greatest principal value)."], "structure": {"cell": {"a": 5.77, "b": 8.013, "c": 5.579}, "sites": [["Ca", "4c", 0.0516, 0.25, 0.4861], ["Zr", "4a", 0, 0, 0], ["O", "4c", 0.4583, 0.25, 0.6079], ["O", "8d", 0.2002, 0.5573, 0.6976]], "relaxed_in": "r²SCAN", "starting_structure": "a measured one from the Crystallography Open Database"}, "ground_state": {"method": "r²SCAN", "program": "dft", "energy_above_hull_meV_per_atom": 0, "magnetic_order": "none"}, "notes_on_the_results": {"notes": ["The field's k-mesh was a little too coarse. So the response is corrected by two thirds of the change that r²SCAN shows from that mesh to a converged one, since HSE06's electronic permittivity changed by about that share in our tests. Uncorrected, its mean is 3.98.", "The remaining notes are on the crystal's structure and ground state.", "Learned potentials relaxed some other structures of this formula and put them higher, and DFT didn't calculate them, so one may still be lower."]}, "run_times": {"this_property": ["HSE06 single point (20 atoms, 12 k-points): 17 s on 16 vCPUs (AMD EPYC).", "HSE06 DFPT permittivity and Born charges with their ground state (20 atoms, 12 k-points): 7.1 min on 16 vCPUs (AMD EPYC).", "r²SCAN DFPT permittivity and Born charges with their ground state (20 atoms, 12 k-points): 85 s on 4 vCPUs (AMD EPYC).", "r²SCAN DFPT permittivity and Born charges with their ground state (20 atoms, 36 k-points, 144-point k-mesh for the field's response in a reduced basis): 1.9 min on 16 vCPUs (AMD EPYC).", "Together these used 2.6 vCPU-hours."]}}